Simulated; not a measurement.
{"formula": "Rb4PbNp3O12", "space_group": "Im-3m", "property": "relaxed structure and formation energy", "method": {"name": "r²SCAN+U (U = 1 eV on Np)", "program": "dft", "known_error": "On 18 oxides and halides of Np and Pu in our tests, each left out of the fit of its elements' energies, it missed measured formation enthalpies by 0.04 eV per atom on average, but, partly against estimated enthalpies, it put some halides 0.05 to 0.27 too low."}, "notes": ["A learned potential took the relaxation's first steps, and DFT finished it. No distortion of lower symmetry was looked for, except any that an order of spins or orbitals brings, so the crystal may be unstable against one.", "The values with spin–orbit coupling rest on a further run, with no atom moved and the spins started along c. All the others leave it out. Without spin–orbit coupling, the formation energy of a compound of Pb or Bi is probably too low.", "The hull is built from a list of measured and predicted phases of these elements, in the same method. Most of those were relaxed by a learned potential and then loosely by DFT, which in a few left the potential's cell as it was.", "The energies of the metals with a U, and of O₂, F₂ and Cl₂, each have a shift that is fitted to measured formation enthalpies.", "A label such as O1 counts that element's sites, in the structure's order.", "The formation energy is relative to bcc Rb, fcc Pb, Np's fitted energy and O₂'s fitted energy.", "Our list of phases has no other structure of this formula, so none was compared.", "The moments on neptunium are the spins alone, without the orbital moment, which opposes the spin and is usually as large or larger. The real moments on neptunium, and their order, may be quite different, or they may vanish.", "Neptunium has no stable isotope, so this crystal is radioactive.", "The formation energy isn't corrected for spin–orbit coupling.", "In our tests on NpO₂ and PuO₂, the gap in r²SCAN+U was 0.9 to 1.4 eV too narrow (against the measured gaps in McCleskey et al., J. Appl. Phys. 113, 013515, 2013).", "With spin–orbit coupling a gap in r²SCAN+U is usually too narrow, so it needn't be nearer the real one than the gap without.", "r²SCAN+U can choose the wrong magnetic order, or give one to a crystal that really has none."], "caution": "Some of these results are doubtful; see the notes after them.", "structure": {"cell": {"a": 8.726}, "sites": [["Rb", "8c", 0.25, 0.25, 0.25], ["Pb", "2a", 0, 0, 0], ["Np", "6b", 0, 0.5, 0.5], ["O", "12d", 0.25, 0, 0.5], ["O", "12e", 0.2813, 0, 0]], "relaxed_in": "r²SCAN+U (U = 1 eV on Np)", "before_relaxation": {"source": "a calculated one from the Alexandria database", "space_group": "Im-3m", "cell": {"a": 8.812}, "sites": [["Rb", "8c", 0.25, 0.25, 0.25], ["Pb", "2a", 0, 0, 0], ["Np", "6b", 0, 0.5, 0.5], ["O", "12d", 0.25, 0, 0.5], ["O", "12e", 0.2811, 0, 0]]}}, "values": {"formation_energy_eV_per_atom": -2.609, "energy_above_hull_meV_per_atom": 0, "band_gap_eV": 1.98, "density_g_per_cm3": 7.26, "volume_Å3_per_atom": 16.61, "magnetic_order": "antiferromagnetic", "kind_of_order_is_decided_in_this_method": true, "net_moment_μB_per_formula_unit": 0.0, "band_gap_with_spin_orbit_eV": 1.43, "dimensions_of_bonding": 3, "is_polar": false, "nearest_neighbours_Å": {"Np–O": 1.91, "Pb–O": 2.45, "Rb–O": 3.09}, "neighbours": {"Rb": "12 O (6 at 3.09 and 6 at 3.10 Å) [RbO₁₂ cuboctahedron]", "Pb": "6 O at 2.45 Å [PbO₆ octahedron]", "Np": "6 O (2 at 1.91 and 4 at 2.18 Å, the nearest two 180° apart) [NpO₆ octahedron, uneven bonds]", "O1": "2 Np at 2.18 Å (180° apart) and 4 Rb at 3.09 Å", "O2": "1 Np at 1.91 Å, 1 Pb at 2.45 Å and 4 Rb at 3.10 Å"}, "shortest_distances_of_other_pairs_Å": {"Rb–Pb": 3.78, "Rb–Np": 3.78}, "lowest_mixture_of_other_formulas": [{"formula": "Rb2Np2O7", "space_group": "Imma", "share_of_atoms": 0.55, "formation_energy_eV_per_atom": -2.801, "structure_is_by_analogy": true}, {"formula": "Rb2NpO4", "space_group": "I4/mmm", "share_of_atoms": 0.35, "formation_energy_eV_per_atom": -2.655, "structure_is_from": "the Materials Project"}, {"formula": "PbO", "space_group": "P4/nmm", "share_of_atoms": 0.1, "formation_energy_eV_per_atom": -1.322, "structure_is_from": "the Materials Project"}], "energy_above_that_mixture_meV_per_atom": -7}, "notes_on_the_results": {"notes": ["Through its 6 O, Pb shares corners with 6 Np. Through its 6 O, Np shares corners with 2 Pb and 4 Np (Np–O–Np 180°). That count leaves out Rb.", "The relaxed crystal is itself among the listed phases, one from Alexandria.", "Occupations of the f shells' natural orbitals, out of 1 for each spin, with U = 1 eV on Np: Np, majority 1.00, 0.50, 0.29 × 2, 0.15 × 2, 0.10 and minority 0.41, 0.20 × 2, 0.14 × 2, 0.10, 0.00. These 5f orbitals are found without spin–orbit coupling, which would mix them, so the real states are combinations of them.", "The electrons with a U may settle in several states, and this is the lowest that a search found in this cell.", "Whether the band gap is direct is left open, since the calculated cell, of 40 atoms, is nearly 8 copies of a smaller one, whose bands it folds together.", "Its band edges weren't searched for again with spin–orbit coupling, so its gap with that may be too wide."]}, "run_times": {"relaxation_and_ground_state": ["The learned potential PET-OMat, first guess at the structure, which DFT may not use (20 atoms): 7 s on 4 vCPUs (Intel Xeon).", "r²SCAN+U single point, 12 runs: from 10 s (20 atoms, 3×3×3 k-mesh, light settings) to 91 s (20 atoms, 108 k-points, spin-polarised) on 4 vCPUs, summing to 8.2 min.", "r²SCAN+U single point, 2 runs (spin-polarised): 26 s (20 atoms, 3×3×3 k-mesh) and 28 s (40 atoms, 54 k-points) on 16 vCPUs.", "r²SCAN+U search for the lowest filling of the orbitals, 2 runs (spin-polarised, light settings): 52 s (40 atoms, 4 k-points) and 2.4 min (20 atoms, 2×2×2 k-mesh) on 4 vCPUs (Intel Xeon).", "r²SCAN+U relaxation (20 atoms, 3×3×3 k-mesh, spin-polarised, 4 steps): 83 s on 4 vCPUs (Intel Xeon).", "r²SCAN+U single point with band energies, 3 runs (40 atoms, spin-polarised): from 27 s (3×3×3 k-mesh, bands at 10 k-points) to 2.5 min (54 k-points, bands at 33 k-points) on 16 vCPUs, summing to 4.7 min.", "r²SCAN+U+SOC single point with band energies (40 atoms, 3×3×3 k-mesh, bands at 10 k-points): 17 min on 16 vCPUs (Intel Xeon).", "Together these used 6.8 vCPU-hours."]}}